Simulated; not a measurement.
{"formula": "Li2Sr3", "space_group": "P4_2/mnm", "property": "surface energy and work function", "of": {"face": "(0 0 1)", "terminations": ["2 Sr, with Li at 1.60 Å beneath it as cut", "Li, with Sr at 0.60 Å beneath it as cut"]}, "method": {"name": "r²SCAN on a slab", "program": "dft", "known_error": "In our r²SCAN tests, work functions were 0.2 eV too low on average and up to 0.7 (37 faces of 16 crystals), and five elements' mean surface energies within 21% of measurement; compounds' are untested."}, "notes": ["The surface stress is rough: in our test on one face of a metal, it went from 0.8 to 1.9 N/m with the mesh and the thickness.", "The cut breaks 14.5 Sr–Sr (4.15 to 4.48 Å), 12.4 Li–Sr (3.66 to 3.83 Å) and 2.1 Li–Li (3.20 Å) bonds per nm², for the two new faces together.", "The slab's two sides differ, so its energy and stress are their means, and any pair of numbers is in the order of the terminations.", "The slab is bare and stoichiometric. A learned potential (PET-OMat) chose its cut and starting positions, from which r²SCAN relaxed it, with its middle held. A reconstruction may have been missed, and no other thickness was tried."], "values": {"mean_surface_energy_J_per_m2": 0.43, "work_function_eV": [2.56, 2.74], "mean_tensile_surface_stress_averaged_over_directions_N_per_m": 0.4, "outer_atoms_move_out_from_slab_middle_A": [{"Sr": {"least": -0.08, "greatest": 0.04}}, {"Li": -0.17}]}, "structure": {"cell": {"a": 9.83, "c": 8.804}, "sites": [["Li", "8j", 0.1137, 0.1137, 0.1818], ["Sr", "4d", 0, 0.5, 0.25], ["Sr", "4f", 0.3506, 0.3506, 0], ["Sr", "4g", 0.2105, 0.7895, 0]], "relaxed_in": "r²SCAN", "starting_structure": "a measured one from the Crystallography Open Database", "slab": {"atoms": 40, "thickness_A": 17.6, "surface_cell": {"a": 9.83, "b": 9.83, "gamma": 90.0}}}, "ground_state": {"method": "r²SCAN", "program": "dft", "energy_above_hull_meV_per_atom": 0, "magnetic_order": "none"}, "notes_on_the_results": {"notes": ["Another cut of this face gives 0.46 J/m², as the mean of its two sides.", "Another cut of this face gives 0.48 J/m²."]}, "run_times": {"this_property": ["The learned potential PET-OMat, first guess at the structure, which DFT may not use (20 atoms): 9 s on 4 vCPUs (Intel Xeon).", "The learned potential PET-OMat, screening and relaxations of candidate slabs, 3 runs (at most 112 atoms): from 45 s (1 face) to 3.4 min (14 faces) on 16 vCPUs, summing to 5.5 min.", "r²SCAN relaxation in a fixed cell, 7 runs (cell with vacuum): from 83 s (40 atoms, 16 k-points, 4 steps) to 4.2 min (80 atoms, 8 k-points, 4 steps) on 16 vCPUs (Intel Xeon), summing to 18 min.", "r²SCAN single point, 12 runs: from 34 s (20 atoms, 294 k-points) to 3.8 min (80 atoms, 18 k-points, cell with vacuum) on 16 vCPUs (Intel Xeon), summing to 21 min.", "Together these used 12 vCPU-hours.", "These runs were for 7 cuts of its faces together."]}}